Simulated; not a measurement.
{"series": "dissociative adsorption, as the site changes (reaction: GeH₃SiH₃(g) → GeH₂SiH₃* + H*; crystal: Si; face: (001)-2×1; cover of the other sites: none)", "what_changes": "the site", "about": "These values are gathered from the members' own records, and the series may have further members that aren't given here. A pair of members is compared in the methods that have both. The methods disagree on it if two put it in opposite orders, each by more than any stated margin, and it's otherwise too close to tell if one is within that margin. Signs are counted likewise. A percentage is null where the mean size is within the margin. Agreement between methods doesn't show that they're right.", "quantities": [{"quantity": "the barrier from the lowest earlier minimum on the surface to the saddle, in eV", "methods_and_checks": ["Plane-wave PAW DFT on slabs in VASP 6.6.1, with no zero-point terms. A learned potential proposed the structures, r²SCAN+rVV10 converged them, and any other method is a single point on those. This sort of step missed our check against measurements. Against 3 measured activation energies of hydrides' and HCl's sticking on Si(001) and Ge(001), with zero-point terms added and the lowest of our mechanisms for each, r²SCAN+rVV10 was off by 0.33 eV on average (98% of their mean size), and too low in each. On the same structures the error was 0.26 eV (77%) in HSE06-D3(BJ), 0.21 eV (62%) in rev-vdW-DF2, 0.19 eV (57%) in RPBE. An apparent activation energy of sticking is only a rough measure of the saddle's energy from the gas. These checks, and any counts of repeated searches, are from calculations in our DFT code, another code. On our DFT code's structures for 81 cases, VASP's barriers and energies differed from that code's by a mean 0.016 eV in r²SCAN+rVV10 (1.4% of their mean size), by 0.009 eV or less in HSE06-D3(BJ) and RPBE (under 1%), and by 0.031 eV in rev-vdW-DF2 (3%). In the 38 quickest of 64 cases that were repeated whole, r²SCAN+rVV10's values differed by a median 0.013 eV (1%). But three of those searches ended with another path or site, and had values up to fourfold, or 1.5 eV, apart. RPBE has no dispersion term, so can put a state that dispersion binds, as it does a large adsorbed molecule, far too high. The methods' agreement is therefore also counted without it."], "members": [{"member": "at facing atoms of two dimer rows (bare Si and bare Si)", "note": "A path with no barrier was found."}, {"member": "at neighbouring atoms of two dimers in one row (bare Si and bare Si)", "r²SCAN+rVV10": 0.24, "HSE06-D3(BJ)": 0.35, "rev-vdW-DF2": 0.26, "RPBE": 0.21}, {"member": "at the two atoms of one dimer (bare Si and bare Si)", "r²SCAN+rVV10": 0.27, "HSE06-D3(BJ)": 0.32, "rev-vdW-DF2": 0.31, "RPBE": 0.13}], "agreement": {"margin": 0.03, "all methods but RPBE": {"on_each_member's_sign": {"agree": 2, "disagree": 0}, "on_each_pair's_order": {"agree": 0, "disagree": 0, "too_close_to_tell": 1}}, "all methods": {"on_each_member's_sign": {"agree": 2, "disagree": 0}, "on_each_pair's_order": {"agree": 0, "disagree": 1}}, "HSE06-D3(BJ) against r²SCAN+rVV10": {"on_each_member's_sign": {"agree": 2, "disagree": 0}, "on_each_pair's_order": {"agree": 0, "disagree": 0, "too_close_to_tell": 1}, "mean_difference": 0.08, "mean_absolute_difference_as_percent_of_the_mean_size": 31.4, "mean_absolute_difference_in_changes_between_members_as_percent_of_their_mean_size": 200.0}, "rev-vdW-DF2 against r²SCAN+rVV10": {"on_each_member's_sign": {"agree": 2, "disagree": 0}, "on_each_pair's_order": {"agree": 0, "disagree": 0, "too_close_to_tell": 1}, "mean_difference": 0.03, "mean_absolute_difference_as_percent_of_the_mean_size": 11.8, "mean_absolute_difference_in_changes_between_members_as_percent_of_their_mean_size": 66.7}, "RPBE against r²SCAN+rVV10": {"on_each_member's_sign": {"agree": 2, "disagree": 0}, "on_each_pair's_order": {"agree": 0, "disagree": 0, "too_close_to_tell": 1}, "mean_difference": -0.085, "mean_absolute_difference_as_percent_of_the_mean_size": 33.3, "mean_absolute_difference_in_changes_between_members_as_percent_of_their_mean_size": 366.7}}}, {"quantity": "the largest rise on the whole way from the reactants to the products, any desorption included, in eV", "methods_and_checks": ["Plane-wave PAW DFT on slabs in VASP 6.6.1, with no zero-point terms. A learned potential proposed the structures, r²SCAN+rVV10 converged them, and any other method is a single point on those. This sort of step missed our check against measurements. Against 3 measured activation energies of hydrides' and HCl's sticking on Si(001) and Ge(001), with zero-point terms added and the lowest of our mechanisms for each, r²SCAN+rVV10 was off by 0.33 eV on average (98% of their mean size), and too low in each. On the same structures the error was 0.26 eV (77%) in HSE06-D3(BJ), 0.21 eV (62%) in rev-vdW-DF2, 0.19 eV (57%) in RPBE. An apparent activation energy of sticking is only a rough measure of the saddle's energy from the gas. These checks, and any counts of repeated searches, are from calculations in our DFT code, another code. On our DFT code's structures for 81 cases, VASP's barriers and energies differed from that code's by a mean 0.016 eV in r²SCAN+rVV10 (1.4% of their mean size), by 0.009 eV or less in HSE06-D3(BJ) and RPBE (under 1%), and by 0.031 eV in rev-vdW-DF2 (3%). In the 38 quickest of 64 cases that were repeated whole, r²SCAN+rVV10's values differed by a median 0.013 eV (1%). But three of those searches ended with another path or site, and had values up to fourfold, or 1.5 eV, apart. RPBE has no dispersion term, so can put a state that dispersion binds, as it does a large adsorbed molecule, far too high. The methods' agreement is therefore also counted without it."], "members": [{"member": "at facing atoms of two dimer rows (bare Si and bare Si)", "note": "A path with no barrier was found. The rise from the adsorbed complex is unknown."}, {"member": "at neighbouring atoms of two dimers in one row (bare Si and bare Si)", "r²SCAN+rVV10": 0.24, "HSE06-D3(BJ)": 0.35, "rev-vdW-DF2": 0.26, "RPBE": 0.27}, {"member": "at the two atoms of one dimer (bare Si and bare Si)", "r²SCAN+rVV10": 0.27, "HSE06-D3(BJ)": 0.32, "rev-vdW-DF2": 0.31, "RPBE": 0.2}], "agreement": {"margin": 0.03, "all methods but RPBE": {"on_each_member's_sign": {"agree": 2, "disagree": 0}, "on_each_pair's_order": {"agree": 0, "disagree": 0, "too_close_to_tell": 1}}, "all methods": {"on_each_member's_sign": {"agree": 2, "disagree": 0}, "on_each_pair's_order": {"agree": 0, "disagree": 1}}, "HSE06-D3(BJ) against r²SCAN+rVV10": {"on_each_member's_sign": {"agree": 2, "disagree": 0}, "on_each_pair's_order": {"agree": 0, "disagree": 0, "too_close_to_tell": 1}, "mean_difference": 0.08, "mean_absolute_difference_as_percent_of_the_mean_size": 31.4, "mean_absolute_difference_in_changes_between_members_as_percent_of_their_mean_size": 200.0}, "rev-vdW-DF2 against r²SCAN+rVV10": {"on_each_member's_sign": {"agree": 2, "disagree": 0}, "on_each_pair's_order": {"agree": 0, "disagree": 0, "too_close_to_tell": 1}, "mean_difference": 0.03, "mean_absolute_difference_as_percent_of_the_mean_size": 11.8, "mean_absolute_difference_in_changes_between_members_as_percent_of_their_mean_size": 66.7}, "RPBE against r²SCAN+rVV10": {"on_each_member's_sign": {"agree": 2, "disagree": 0}, "on_each_pair's_order": {"agree": 0, "disagree": 0, "too_close_to_tell": 1}, "mean_difference": -0.02, "mean_absolute_difference_as_percent_of_the_mean_size": 19.6, "mean_absolute_difference_in_changes_between_members_as_percent_of_their_mean_size": 333.3}}}, {"quantity": "the saddle's energy from the gas, in eV", "methods_and_checks": ["Plane-wave PAW DFT on slabs in VASP 6.6.1, with no zero-point terms. A learned potential proposed the structures, r²SCAN+rVV10 converged them, and any other method is a single point on those. This sort of step missed our check against measurements. Against 3 measured activation energies of hydrides' and HCl's sticking on Si(001) and Ge(001), with zero-point terms added and the lowest of our mechanisms for each, r²SCAN+rVV10 was off by 0.33 eV on average (98% of their mean size), and too low in each. On the same structures the error was 0.26 eV (77%) in HSE06-D3(BJ), 0.21 eV (62%) in rev-vdW-DF2, 0.19 eV (57%) in RPBE. An apparent activation energy of sticking is only a rough measure of the saddle's energy from the gas. These checks, and any counts of repeated searches, are from calculations in our DFT code, another code. On our DFT code's structures for 81 cases, VASP's barriers and energies differed from that code's by a mean 0.016 eV in r²SCAN+rVV10 (1.4% of their mean size), by 0.009 eV or less in HSE06-D3(BJ) and RPBE (under 1%), and by 0.031 eV in rev-vdW-DF2 (3%). In the 38 quickest of 64 cases that were repeated whole, r²SCAN+rVV10's values differed by a median 0.013 eV (1%). But three of those searches ended with another path or site, and had values up to fourfold, or 1.5 eV, apart. RPBE has no dispersion term, so can put a state that dispersion binds, as it does a large adsorbed molecule, far too high. The methods' agreement is therefore also counted without it."], "members": [{"member": "at facing atoms of two dimer rows (bare Si and bare Si)", "note": "A path with no barrier was found."}, {"member": "at neighbouring atoms of two dimers in one row (bare Si and bare Si)", "r²SCAN+rVV10": -0.5, "HSE06-D3(BJ)": -0.56, "rev-vdW-DF2": -0.45, "RPBE": 0.27}, {"member": "at the two atoms of one dimer (bare Si and bare Si)", "r²SCAN+rVV10": -0.47, "HSE06-D3(BJ)": -0.6, "rev-vdW-DF2": -0.41, "RPBE": 0.2}], "agreement": {"margin": 0.03, "all methods but RPBE": {"on_each_member's_sign": {"agree": 2, "disagree": 0}, "on_each_pair's_order": {"agree": 0, "disagree": 1}}, "all methods": {"on_each_member's_sign": {"agree": 0, "disagree": 2}, "on_each_pair's_order": {"agree": 0, "disagree": 1}}, "HSE06-D3(BJ) against r²SCAN+rVV10": {"on_each_member's_sign": {"agree": 2, "disagree": 0}, "on_each_pair's_order": {"agree": 0, "disagree": 0, "too_close_to_tell": 1}, "mean_difference": -0.095, "mean_absolute_difference_as_percent_of_the_mean_size": 19.6, "mean_absolute_difference_in_changes_between_members_as_percent_of_their_mean_size": 233.3}, "rev-vdW-DF2 against r²SCAN+rVV10": {"on_each_member's_sign": {"agree": 2, "disagree": 0}, "on_each_pair's_order": {"agree": 0, "disagree": 0, "too_close_to_tell": 1}, "mean_difference": 0.055, "mean_absolute_difference_as_percent_of_the_mean_size": 11.3, "mean_absolute_difference_in_changes_between_members_as_percent_of_their_mean_size": 33.3}, "RPBE against r²SCAN+rVV10": {"on_each_member's_sign": {"agree": 0, "disagree": 2}, "on_each_pair's_order": {"agree": 0, "disagree": 0, "too_close_to_tell": 1}, "mean_difference": 0.72, "mean_absolute_difference_as_percent_of_the_mean_size": 148.5, "mean_absolute_difference_in_changes_between_members_as_percent_of_their_mean_size": 333.3}}}, {"quantity": "the adsorption energy, in eV", "methods_and_checks": ["Plane-wave PAW DFT on slabs in VASP 6.6.1, with no zero-point terms. A learned potential proposed the structures, r²SCAN+rVV10 converged them, and any other method is a single point on those. This sort of step missed our check against measurements. Against 3 measured activation energies of hydrides' and HCl's sticking on Si(001) and Ge(001), with zero-point terms added and the lowest of our mechanisms for each, r²SCAN+rVV10 was off by 0.33 eV on average (98% of their mean size), and too low in each. On the same structures the error was 0.26 eV (77%) in HSE06-D3(BJ), 0.21 eV (62%) in rev-vdW-DF2, 0.19 eV (57%) in RPBE. An apparent activation energy of sticking is only a rough measure of the saddle's energy from the gas. These checks, and any counts of repeated searches, are from calculations in our DFT code, another code. On our DFT code's structures for 81 cases, VASP's barriers and energies differed from that code's by a mean 0.016 eV in r²SCAN+rVV10 (1.4% of their mean size), by 0.009 eV or less in HSE06-D3(BJ) and RPBE (under 1%), and by 0.031 eV in rev-vdW-DF2 (3%). In the 38 quickest of 64 cases that were repeated whole, r²SCAN+rVV10's values differed by a median 0.013 eV (1%). But three of those searches ended with another path or site, and had values up to fourfold, or 1.5 eV, apart. RPBE has no dispersion term, so can put a state that dispersion binds, as it does a large adsorbed molecule, far too high. The methods' agreement is therefore also counted without it."], "members": [{"member": "at facing atoms of two dimer rows (bare Si and bare Si)", "note": "Its own record lists a doubt.", "r²SCAN+rVV10": -0.74, "HSE06-D3(BJ)": -0.91, "rev-vdW-DF2": -0.71, "RPBE": 0.06}, {"member": "at neighbouring atoms of two dimers in one row (bare Si and bare Si)", "r²SCAN+rVV10": -0.74, "HSE06-D3(BJ)": -0.91, "rev-vdW-DF2": -0.71, "RPBE": 0.06}, {"member": "at the two atoms of one dimer (bare Si and bare Si)", "r²SCAN+rVV10": -0.74, "HSE06-D3(BJ)": -0.91, "rev-vdW-DF2": -0.71, "RPBE": 0.06}], "agreement": {"margin": 0.03, "all methods but RPBE": {"on_each_member's_sign": {"agree": 3, "disagree": 0}, "on_each_pair's_order": {"agree": 0, "disagree": 0, "too_close_to_tell": 3}}, "all methods": {"on_each_member's_sign": {"agree": 0, "disagree": 3}, "on_each_pair's_order": {"agree": 0, "disagree": 0, "too_close_to_tell": 3}}, "HSE06-D3(BJ) against r²SCAN+rVV10": {"on_each_member's_sign": {"agree": 3, "disagree": 0}, "on_each_pair's_order": {"agree": 0, "disagree": 0, "too_close_to_tell": 3}, "mean_difference": -0.17, "mean_absolute_difference_as_percent_of_the_mean_size": 23.0, "mean_absolute_difference_in_changes_between_members_as_percent_of_their_mean_size": null}, "rev-vdW-DF2 against r²SCAN+rVV10": {"on_each_member's_sign": {"agree": 3, "disagree": 0}, "on_each_pair's_order": {"agree": 0, "disagree": 0, "too_close_to_tell": 3}, "mean_difference": 0.03, "mean_absolute_difference_as_percent_of_the_mean_size": 4.1, "mean_absolute_difference_in_changes_between_members_as_percent_of_their_mean_size": null}, "RPBE against r²SCAN+rVV10": {"on_each_member's_sign": {"agree": 0, "disagree": 3}, "on_each_pair's_order": {"agree": 0, "disagree": 0, "too_close_to_tell": 3}, "mean_difference": 0.8, "mean_absolute_difference_as_percent_of_the_mean_size": 108.1, "mean_absolute_difference_in_changes_between_members_as_percent_of_their_mean_size": null}}}, {"quantity": "the reaction energy, in eV", "methods_and_checks": ["Plane-wave PAW DFT on slabs in VASP 6.6.1, with no zero-point terms. A learned potential proposed the structures, r²SCAN+rVV10 converged them, and any other method is a single point on those. This sort of step missed our check against measurements. Against 3 measured activation energies of hydrides' and HCl's sticking on Si(001) and Ge(001), with zero-point terms added and the lowest of our mechanisms for each, r²SCAN+rVV10 was off by 0.33 eV on average (98% of their mean size), and too low in each. On the same structures the error was 0.26 eV (77%) in HSE06-D3(BJ), 0.21 eV (62%) in rev-vdW-DF2, 0.19 eV (57%) in RPBE. An apparent activation energy of sticking is only a rough measure of the saddle's energy from the gas. These checks, and any counts of repeated searches, are from calculations in our DFT code, another code. On our DFT code's structures for 81 cases, VASP's barriers and energies differed from that code's by a mean 0.016 eV in r²SCAN+rVV10 (1.4% of their mean size), by 0.009 eV or less in HSE06-D3(BJ) and RPBE (under 1%), and by 0.031 eV in rev-vdW-DF2 (3%). In the 38 quickest of 64 cases that were repeated whole, r²SCAN+rVV10's values differed by a median 0.013 eV (1%). But three of those searches ended with another path or site, and had values up to fourfold, or 1.5 eV, apart. RPBE has no dispersion term, so can put a state that dispersion binds, as it does a large adsorbed molecule, far too high. The methods' agreement is therefore also counted without it."], "members": [{"member": "at facing atoms of two dimer rows (bare Si and bare Si)", "note": "Its own record lists a doubt.", "r²SCAN+rVV10": -2.51, "HSE06-D3(BJ)": -2.57, "rev-vdW-DF2": -2.07, "RPBE": -1.38}, {"member": "at neighbouring atoms of two dimers in one row (bare Si and bare Si)", "note": "In RPBE another of its products lies lower.", "r²SCAN+rVV10": -2.6, "HSE06-D3(BJ)": -2.68, "rev-vdW-DF2": -2.19, "RPBE": -1.45}, {"member": "at the two atoms of one dimer (bare Si and bare Si)", "r²SCAN+rVV10": -2.71, "HSE06-D3(BJ)": -2.83, "rev-vdW-DF2": -2.48, "RPBE": -1.74}], "agreement": {"margin": 0.03, "all methods but RPBE": {"on_each_member's_sign": {"agree": 3, "disagree": 0}, "on_each_pair's_order": {"agree": 3, "disagree": 0}}, "all methods": {"on_each_member's_sign": {"agree": 3, "disagree": 0}, "on_each_pair's_order": {"agree": 3, "disagree": 0}}, "HSE06-D3(BJ) against r²SCAN+rVV10": {"on_each_member's_sign": {"agree": 3, "disagree": 0}, "on_each_pair's_order": {"agree": 3, "disagree": 0}, "mean_difference": -0.0867, "mean_absolute_difference_as_percent_of_the_mean_size": 3.3, "mean_absolute_difference_in_changes_between_members_as_percent_of_their_mean_size": 30.0}, "rev-vdW-DF2 against r²SCAN+rVV10": {"on_each_member's_sign": {"agree": 3, "disagree": 0}, "on_each_pair's_order": {"agree": 3, "disagree": 0}, "mean_difference": 0.36, "mean_absolute_difference_as_percent_of_the_mean_size": 13.8, "mean_absolute_difference_in_changes_between_members_as_percent_of_their_mean_size": 105.0}, "RPBE against r²SCAN+rVV10": {"on_each_member's_sign": {"agree": 3, "disagree": 0}, "on_each_pair's_order": {"agree": 3, "disagree": 0}, "mean_difference": 1.08, "mean_absolute_difference_as_percent_of_the_mean_size": 41.6, "mean_absolute_difference_in_changes_between_members_as_percent_of_their_mean_size": 90.0}}}]}